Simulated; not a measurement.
{"formula": "Rb3Tb3TeS8", "space_group": "R-3m", "property": "effective masses", "method": {"name": "r²SCAN+rVV10 without spin–orbit coupling or phonons, as the bare bands' conductivity masses, averaged over each edge's carriers at 300 K", "program": "Our DFT code and BoltzTraP2 26.3.1", "known_error": "We have no test with 4f electrons in the core, and in our tests against HSE06 with spin–orbit coupling, r²SCAN's mean masses were 8% off for the electrons of 12 semiconductors and 13% off for the holes of nine, which were mostly too light."}, "notes": ["A carrier's mass is the harmonic mean over directions.", "The distance to the next band is the least at one k-point, among the states within 0.1 eV of the edge.", "Spin–orbit coupling on its heavy atoms can change the masses markedly.", "Real 4f levels, which are left out, can lie within the gap, and then take the place of a band edge.", "Coordinates of k are in the reciprocal axes of the conventional cell.", "The remaining notes are on the crystal's structure and ground state.", "Tb is calculated as trivalent, with its 4f electrons held in the core, so their moment and levels are left out. Its PAW file is pslibrary's, regenerated with an added f projector that was set by agreement with VASP.", "The gap in r²SCAN+rVV10 is usually too narrow, but the 4f levels that are left out, above all Pr's and Tb's, can really lie inside a wide gap, and make the real one narrower still.", "The ground state's values with spin–orbit coupling are our DFT code's without it, plus the changes that VASP finds in r²SCAN, since our DFT code can't add it with our PAW files that hold 4f electrons in the core."], "caution": "Some of these results are doubtful; see the notes after them.", "values": {"electron_mass_mₑ": 0.51, "electron_masses_by_direction_mₑ": {"in the ab plane": 0.39, "along c": 1.4}, "electron_density_of_states_mass_mₑ": 1.4, "effective_density_of_conduction_states_at_300_K_per_cm3": 4e+19, "conduction_bottom_at": "zone-boundary point k = (0.5, 0, 0.5)", "distance_to_the_next_conduction_band_eV": 0.62, "hole_mass_mₑ": 1.2, "hole_masses_by_direction_mₑ": {"in the ab plane": 0.83, "along c": 9.8}, "hole_density_of_states_mass_mₑ": 5.2, "effective_density_of_valence_states_at_300_K_per_cm3": 3e+20, "valence_top_at": "near k = (0.27, 0.37, 1)", "distance_to_the_next_valence_band_eV": 0.51}, "structure": {"cell": {"a": 8.004, "c": 23.183}, "sites": [["Rb", "9d", 0.5, 0, 0.5], ["Tb", "9e", 0.5, 0, 0], ["Te", "3a", 0, 0, 0], ["S", "6c", 0, 0, 0.2691], ["S", "18h", 0.1622, 0.8378, 0.0633]], "relaxed_in": "r²SCAN+rVV10", "starting_structure": "a calculated one from the Alexandria database"}, "ground_state": {"method": "r²SCAN+rVV10", "program": "our DFT code", "energy_above_hull_meV_per_atom": 18, "magnetic_order_without_4f_moments": "none"}, "notes_on_the_results": {"notes": ["HSE06 puts the conduction bottom at zone-boundary point k = (0, 0, 1.5), so the electrons' masses may differ from these."]}, "run_times": {"this_property": ["Our DFT code, r²SCAN+rVV10 single point with band energies (15 atoms, 25 k-points, bands at 19 k-points): 27 s on 4 vCPUs (Intel Xeon).", "Our DFT code, r²SCAN+rVV10 single point with band energies, 5 runs (15 atoms, 25 k-points): from 22 s (bands at 44 k-points) to 73 s (bands at 320 k-points) on 16 vCPUs (Intel Xeon), summing to 3.9 min.", "BoltzTraP2, band interpolation and Boltzmann transport (15 atoms, 3 bands, 409 irreducible k-points): 9 s on 4 vCPUs (Intel Xeon).", "Together these used 65 vCPU-minutes."]}}